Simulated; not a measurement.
{"formula": "Nb2MoMn", "space_group": "Fm-3m", "property": "relaxed structure and formation energy", "method": {"name": "r²SCAN", "program": "dft", "known_error": "On magnetic metals in our tests, it missed measured formation enthalpies by 0.08 eV per atom and volumes by 2% on average. Its competing phases and elements may have used any of our builds. Put on one zero, their energies agreed within 0.13 meV per atom in nine of ten, but about one magnetic run in fifty ended in another state."}, "notes": ["A learned potential took the relaxation's first steps, and DFT finished it. No distortion of lower symmetry was looked for, except any that an order of spins or orbitals brings, so the crystal may be unstable against one.", "The hull is built from a list of measured and predicted phases of these elements, in the same method. Most of those were relaxed by a learned potential and then loosely by DFT, which in a few left the potential's cell as it was.", "In our tests the cohesive energies of 22 transition metals missed by 0.4 eV per atom on average, and a compound carries its elements' errors in proportion.", "The states at the Fermi level are averaged over about 0.1 eV.", "The formation energy is relative to bcc Nb, bcc Mo and antiferromagnetic δ-Mn (lower in r²SCAN than its usual form).", "Our list of phases has no other structure of this formula, so none was compared.", "r²SCAN can give a metal moments that are too large, or that the real one lacks, and can choose the wrong order."], "values": {"formation_energy_eV_per_atom": -0.014, "energy_above_hull_meV_per_atom": 72, "cohesive_energy_eV_per_atom": 5.45, "band_gap_eV": 0.0, "states_at_fermi_level_per_eV_per_atom": 0.39, "unenhanced_sommerfeld_coefficient_mJ_per_K2_per_mol_of_atoms": 0.91, "density_g_per_cm3": 8.91, "volume_Å3_per_atom": 15.68, "magnetic_order": "ferromagnetic", "kind_of_order_is_decided_in_this_method": true, "net_moment_μB_per_formula_unit": 0.65, "dimensions_of_bonding": 3, "is_polar": false, "nearest_neighbours_Å": {"Nb–Mn": 2.73, "Nb–Mo": 2.73}, "neighbours": {"Nb": "4 Mo at 2.73 Å, 4 Mn at 2.73 Å and 6 Nb at 3.15 Å", "Mo": "8 Nb at 2.73 Å and 6 Mn at 3.15 Å", "Mn": "8 Nb at 2.73 Å and 6 Mo at 3.15 Å"}, "lowest_mixture_of_other_formulas": [{"formula": "Nb3Mo2", "space_group": "I4/mmm", "share_of_atoms": 0.625, "formation_energy_eV_per_atom": -0.117, "structure_is_from": "Alexandria"}, {"formula": "NbMn2", "space_group": "Ama2", "share_of_atoms": 0.375, "formation_energy_eV_per_atom": -0.037}], "energy_above_that_mixture_meV_per_atom": 72}, "structure": {"cell": {"a": 6.307}, "sites": [["Nb", "8c", 0.25, 0.25, 0.25], ["Mo", "4a", 0, 0, 0], ["Mn", "4b", 0.5, 0.5, 0.5]], "relaxed_in": "r²SCAN", "before_relaxation": {"source": "a calculated one from the Alexandria database", "space_group": "Fm-3m", "cell": {"a": 6.321}, "sites": [["Nb", "8c", 0.25, 0.25, 0.25], ["Mo", "4a", 0, 0, 0], ["Mn", "4b", 0.5, 0.5, 0.5]]}}, "run_times": {"relaxation_and_ground_state": ["The learned potential PET-OMat, first guess at the structure, which DFT may not use (4 atoms): 5 s on 4 vCPUs (Intel Xeon).", "r²SCAN single point, 4 runs (4 atoms, spin-polarised): from 5 s (5×5×5 k-mesh) to 8 s (8×8×8 k-mesh, light settings) on 4 vCPUs (AMD EPYC), summing to 23 s.", "r²SCAN relaxation, 2 runs (4 atoms, spin-polarised): 9 s (9×9×9 k-mesh, 5 steps) and 11 s (8×8×8 k-mesh, 8 steps) on 4 vCPUs (AMD EPYC).", "r²SCAN relaxation, 4 runs (spin-polarised): from 7 s (8 atoms, 294 k-points, 5 steps) to 11 s (8 atoms, 256 k-points, 6 steps) on 16 vCPUs (AMD EPYC), summing to 38 s.", "r²SCAN single point, 9 runs: from 4 s (4 atoms, 8×8×8 k-mesh, light settings) to 34 s (8 atoms, 720 k-points, spin-polarised) on 4 vCPUs (AMD EPYC), summing to 2.1 min.", "r²SCAN single point with band energies (4 atoms, 15×15×15 k-mesh, bands at 132 k-points, spin-polarised): 16 s on 4 vCPUs (AMD EPYC).", "Together these used 23 vCPU-minutes."]}}